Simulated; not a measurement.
{"formula": "TbAgCr2O8", "space_group": "I-4m2", "property": "band gap", "method": {"name": "HSE06, without phonons or spin–orbit coupling", "program": "our DFT code", "known_error": "We have no test on chromates, and in our tests on 35 oxides of other early transition metals with wide gaps, HSE06 lay 1.0 eV above the measured edge of absorption on average."}, "notes": ["The chromate ion also absorbs light below this gap, by an excitation within the ion, so the gap is no edge of absorption.", "Real 4f levels can lie within the gap, and absorb light below it.", "The remaining notes are on the crystal's structure and ground state.", "Tb is calculated as trivalent, with its 4f electrons held in the core, so their moment and levels are left out. Its PAW file is pslibrary's, regenerated with an added f projector that was set by agreement with VASP."], "values": {"band_gap_eV": 2.38, "gap_type": "direct", "valence_top_at": "Γ", "conduction_bottom_at": "Γ", "least_direct_gap_eV": 2.38}, "structure": {"cell": {"a": 7.156, "c": 6.289}, "sites": [["Ag", "2a", 0, 0, 0], ["Tb", "2c", 0, 0.5, 0.25], ["Cr", "2b", 0, 0, 0.5], ["Cr", "2d", 0, 0.5, 0.75], ["O", "8i", 0.1879, 0, 0.6497], ["O", "8i", 0.3222, 0, 0.083]], "relaxed_in": "r²SCAN", "starting_structure": "a calculated one from the Alexandria database"}, "ground_state": {"method": "r²SCAN", "program": "our DFT code", "energy_above_hull_meV_per_atom": 0, "band_gap_eV": 1.3, "magnetic_order_without_4f_moments": "none"}, "repeats": [{"of": "relaxation and ground state", "report": ["VASP relaxed TbAgCr₂O₈ again in r²SCAN, from our DFT code's structure but with its own starting spins, with VASP's own PAW files and energies of the elements. Our DFT code's values are in brackets.", "It has space group I-4m2, with a = 7.154 Å (7.156 Å), c = 6.292 Å (6.289 Å), and no atom shifted by more than 0.001 Å within the cell.", "Formation energy: −2.120 eV per atom (−2.114).", "Volume: 13.42 Å³ per atom (13.42).", "Gap in HSE06: 2.38 eV (2.38).", "Gap in r²SCAN: 1.30 eV (1.30).", "For the gap, VASP ran HSE06 on a coarse k-mesh. Its gap is corrected by the change in our DFT code's from that mesh to the ground state's, which is under 0.01 eV.", "VASP holds the 4f electrons of Tb in the core too. The f projector that our DFT code uses there was set by agreement with VASP, so this repeat isn't wholly independent."], "run_times": {"this_calculation": ["The learned potential PET-OMat, finite-difference Hessian to precondition DFT's relaxation (12 atoms): 10 s on 4 vCPUs (AMD EPYC).", "Our DFT code, HSE06 single point with band energies (12 atoms, 3×3×3 k-mesh, bands at 1 k-point): 15 s on 16 vCPUs (Intel Xeon)."]}}], "notes_on_the_results": {"notes": ["The remaining notes are on the crystal's structure and ground state.", "Tb's filled 4f level can really lie above the anions' bands, and narrow the gap greatly. Tb₂O₃'s measured optical gap is 3.8 eV (quoted by Gillen et al., arXiv:1208.0503), while in our test HSE06 gave 5.1 with Tb's 4f shell frozen."]}, "run_times": {"this_property": ["Our DFT code, HSE06 single point with band energies (12 atoms, 5×5×5 k-mesh, bands at 4 k-points): 1.8 min on 16 vCPUs (Intel Xeon)."]}}